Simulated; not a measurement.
{"property": "core-level binding energies and their shifts (XPS)", "surface": "Ru(0001), with a full layer of H in fcc hollows", "species": "O3 (ozone), after a reaction on the surface. It is split into H2O2 (with H2 from the slab, bonded to the surface's Ru) and O (bonded to the surface's Ru). Within the adsorbate 1 O–O bond opened. Within the slab 6 Ru–H bonds opened.", "structure_from": "r²SCAN+rVV10 in our DFT code relaxed it, after a search with a learned potential. That search was for the whole adsorbate and met this product on the way, so other products may lie lower, and the barrier to it wasn't calculated. In that functional it lies at -5.11 eV from the clean slab and the free adsorbate.", "series": ["Core levels of the products of the adsorption of oxidants on Ru(0001), with a full layer of H in fcc hollows, changing the oxidant", "Core levels of the products of the adsorption of O3 on Ru(0001), changing how the surface is ended"], "slab": "The slab was cut from the bulk crystal, with 4 atomic layers. The lowest 2 are held at the bulk's places. Here its cell has 64 Ru, 16 H and 3 O in all, on 1.01 nm², which makes 0.99 of the added species per nm².", "definition": "A binding energy is the energy that takes one electron out of that atom's core shell, with the other electrons relaxed and the nuclei held, as in the main line of an X-ray photoelectron spectrum (XPS). It counts from the Fermi level. For a shift from a gas, the clean face's work function is added. A shift is this line less the other, so that a positive one is a higher binding energy. Its initial-state part is the change in the depth of the shell's Kohn–Sham level without a hole, and its final-state part is the rest, which is negative where the hole is better screened. Satellites, multiplets and vibrations are left out.", "method": "Plane-wave PAW DFT in VASP 6.6.1, in r²SCAN, RPBE and PBEsol, all on that one structure, with a cutoff of 450 eV, real-space projectors, Gaussian smearing of 0.15 eV, a shifted 3×3 mesh, and the Coulomb kernel cut off across the vacuum. The PAW files are Ru, H and O. Each energy is the difference of two self-consistent total energies, with and without the hole (ΔSCF). The hole is spherical and has no spin, and the rest of the core is frozen. The runs have no spin. The electron goes to the Fermi level. Our own classical correction, for a charge and its mirror image with the calculated dipole, takes out the repulsion of the hole's periodic images. Charges are Bader's, from critic2, and count the hole's own. They're only a rough guide to a shift, since a hole makes its atom's basin swell, and the border between two atoms of one element moves easily. So a species' gain of Bader electrons overstates what the hole draws from the slab, most of all where its atom is bonded to the surface. A bond here is a distance within about 0.4 Å of the sum of two covalent radii.", "scale": "The calculation gives only differences, so each functional is made to match one measured line of each element, which no shift depends on: O 1s at 539.9 eV in H2O gas (as given by Ozaki et al., 2016); Ru 3d5/2 at 280 eV from the Fermi level in ruthenium (as given by the X-Ray Data Booklet).", "known_errors": "Our lab check was on faces of metals, clean and with atoms or small molecules. r²SCAN missed 19 measured shifts of the substrate's own top atoms by 0.07 eV on average, or 20% of their mean size (RPBE by 0.06 eV and PBEsol by 0.06 eV), and by 0.1 at most, and had the right sign in 15 of the 15 of 0.2 eV or more. It missed 34 binding energies by 0.20 eV on average, or 0.05% (RPBE by 0.26 eV and PBEsol by 0.27 eV), and by 0.7 at most. In a change of those from one species or surface to another it missed by 0.29 eV, or 23% of the changes' mean size. That met our own marks. On the molecules by which we chose the PAW files, r²SCAN's shifts differed on average from those of all-electron PySCF, whose whole core relaxes, by 0.03 eV for O (2%; 8 molecules; 0.05 eV in the final-state part alone) and 0.34 eV for Ru (5%; 3 molecules; 0.07 eV in the final-state part alone). In tests on Al, Cu or Ru, a line moved by 0.02 eV on average and 0.07 at most with the holes twice as far apart, at the same coverage (6 holes, in PBEsol); by 0.01 eV on average and 0.02 at most with a finer k-mesh (6 holes, in PBEsol); by 0.04 eV on average and 0.14 at most with a cutoff of 600 eV and exact projectors (6 holes, in r²SCAN). At the top of a tall species the holes' distance moved one by 0.11 eV. No thicker slab of a metal was tested. No shift of a surface species from a free molecule was checked against measurements, and such a one also has the error of the face's vacuum level. The lines are for this coverage, and include the field of the species in the other cells. In three PBEsol tests outside metals, a quarter of the coverage moved a line by 0.14 to 0.37 eV, or 14 to 27% of the species' change to the vacuum level. A line also depends on its structure: bonds 0.02 Å shorter moved one molecule's Hf 4f by 0.22 eV.", "substrate": {"about": "Its own lines are of a hole in a supercell of 96 atoms of the bulk crystal, at the slab's calculated lattice. The scales' crystals have lattices of their own, so even a pure metal's line can differ a little from the one that sets its scale.", "binding_energy_eV": {"Ru 3d5/2": {"r²SCAN": 279.99, "RPBE": 280.0, "PBEsol": 279.99}}, "clean_face's_work_function_eV": {"r²SCAN": 5.0, "RPBE": 4.84, "PBEsol": 5.03}, "work_function_with_the_species_in_r²SCAN_eV": 5.26}, "lines": [{"line": "O 1s", "atom": "O1", "which_is": "O, bonded to 3 Ru of the surface", "atoms_like_it_with_itself": 1, "bond_lengths_ang": {"surface Ru": [2.03, 2.03, 2.05]}, "hydrogen_bonds": ["accepted from O, 1.70 Å from the H"], "height_over_the_clean_face's_outermost_heavy_atom_ang": 1.4, "binding_energy_eV": {"r²SCAN": 529.81, "RPBE": 529.94, "PBEsol": 530.2}, "shifts": [{"from": "free O3's O bonded to O", "eV": {"r²SCAN": -6.93, "RPBE": -6.8, "PBEsol": -6.55}, "initial-state_part_in_r²SCAN_eV": -1.82, "final-state_part_in_r²SCAN_eV": -5.11}], "in_r²SCAN": {"bader_charge_without_and_with_the_hole_e": [-0.88, -0.67], "species'_gain_of_bader_electrons_with_the_hole": 0.8, "correction_for_the_hole's_images_already_included_eV": 0.0}}, {"line": "O 1s", "atom": "O2", "which_is": "O in H2O2, bonded to H and O, and to Ru of the surface", "atoms_like_it_with_itself": 1, "bond_lengths_ang": {"H": [0.97], "O": [1.45], "surface Ru": [2.39]}, "height_over_the_clean_face's_outermost_heavy_atom_ang": 2.4, "binding_energy_eV": {"r²SCAN": 532.95, "RPBE": 532.84, "PBEsol": 532.92}, "shifts": [{"from": "free O3's O bonded to O", "eV": {"r²SCAN": -3.79, "RPBE": -3.89, "PBEsol": -3.82}, "initial-state_part_in_r²SCAN_eV": -0.36, "final-state_part_in_r²SCAN_eV": -3.43}], "in_r²SCAN": {"bader_charge_without_and_with_the_hole_e": [-0.69, -0.55], "species'_gain_of_bader_electrons_with_the_hole": 0.68, "correction_for_the_hole's_images_already_included_eV": -0.01}}, {"line": "O 1s", "atom": "O3", "which_is": "O in H2O2, bonded to H and O", "atoms_like_it_with_itself": 1, "bond_lengths_ang": {"H": [0.99], "O": [1.45]}, "hydrogen_bonds": ["donated to O, 1.70 Å from the H"], "height_over_the_clean_face's_outermost_heavy_atom_ang": 3.3, "binding_energy_eV": {"r²SCAN": 531.75, "RPBE": 531.68, "PBEsol": 531.71}, "shifts": [{"from": "free O3's O bonded to O", "eV": {"r²SCAN": -5.0, "RPBE": -5.06, "PBEsol": -5.04}, "initial-state_part_in_r²SCAN_eV": -1.43, "final-state_part_in_r²SCAN_eV": -3.57}], "in_r²SCAN": {"bader_charge_without_and_with_the_hole_e": [-0.61, -0.49], "species'_gain_of_bader_electrons_with_the_hole": 0.8, "correction_for_the_hole's_images_already_included_eV": -0.02}}, {"line": "Ru 3d5/2", "atom": "Ru4", "which_is": "surface Ru bonded to H and 9 Ru, and to O of the species", "atoms_like_it_with_itself": 1, "bond_lengths_ang": {"H": [1.88], "Ru": "2.59 to 2.74", "species O": [2.03]}, "height_over_the_clean_face's_outermost_heavy_atom_ang": 0.0, "binding_energy_eV": {"r²SCAN": 280.02, "RPBE": 280.02, "PBEsol": 280.01}, "shifts": [{"from": "the substrate's own line", "eV": {"r²SCAN": 0.02, "RPBE": 0.02, "PBEsol": 0.02}, "initial-state_part_in_r²SCAN_eV": 0.07, "final-state_part_in_r²SCAN_eV": -0.05}], "in_r²SCAN": {"bader_charge_without_and_with_the_hole_e": [0.28, -0.04], "correction_for_the_hole's_images_already_included_eV": 0.0}}, {"line": "Ru 3d5/2", "atom": "Ru5", "which_is": "surface Ru bonded to 2 H and 9 Ru", "atoms_like_it_with_itself": 1, "bond_lengths_ang": {"H": [1.87, 1.87], "Ru": "2.58 to 2.74"}, "height_over_the_clean_face's_outermost_heavy_atom_ang": 0.0, "binding_energy_eV": {"r²SCAN": 279.71, "RPBE": 279.73, "PBEsol": 279.72}, "shifts": [{"from": "the substrate's own line", "eV": {"r²SCAN": -0.28, "RPBE": -0.27, "PBEsol": -0.28}, "initial-state_part_in_r²SCAN_eV": -0.23, "final-state_part_in_r²SCAN_eV": -0.05}], "in_r²SCAN": {"bader_charge_without_and_with_the_hole_e": [0.1, -0.21], "correction_for_the_hole's_images_already_included_eV": 0.0}}, {"line": "Ru 3d5/2", "atom": "Ru6", "which_is": "surface Ru bonded to 2 H and 9 Ru, and to O of the species", "atoms_like_it_with_itself": 3, "bond_lengths_ang": {"H": [1.86, 1.87], "Ru": "2.58 to 2.76", "species O": [2.05]}, "height_over_the_clean_face's_outermost_heavy_atom_ang": 0.1, "binding_energy_eV": {"r²SCAN": 280.03, "RPBE": 280.03, "PBEsol": 280.01}, "shifts": [{"from": "the substrate's own line", "eV": {"r²SCAN": 0.03, "RPBE": 0.04, "PBEsol": 0.02}, "initial-state_part_in_r²SCAN_eV": 0.08, "final-state_part_in_r²SCAN_eV": -0.05}], "in_r²SCAN": {"bader_charge_without_and_with_the_hole_e": [0.34, 0.01], "range_of_the_like_atoms'_initial-state_shifts_from_this_one_eV": [-0.17, 0.02], "correction_for_the_hole's_images_already_included_eV": 0.0}}], "agreement_of_the_functionals": {"shifts_whose_sign_they_agree_on": 4, "shifts_whose_sign_they_disagree_on": 0, "other_shifts_within_0.1_eV_of_zero_in_one_or_more": 2, "their_mean_span": "0.10 eV, or 4% of the shifts' mean size"}, "clean_face's_top_atoms'_binding_energies_in_r²SCAN_eV": ["Ru bonded to 3 H and 9 Ru, 0.0 Å deep: 279.77", "Ru bonded to 12 Ru, 2.1 Å deep: 280.10"], "structure": {"about": "In Å, with z along the outward normal. The atoms with lines are numbered, and the rest of the species and the slab's nearest atoms follow.", "cell_ang": [[10.788, 0.0, 0.0], [-5.394, 9.343, 0.0], [0.0, 0.0, 20.0]], "atoms": ["O1 0.00 0.00 0.00", "O2 2.75 -1.06 0.97", "O3 1.62 -1.00 1.88", "Ru4 1.24 0.75 -1.42", "Ru5 3.98 0.78 -1.45", "Ru6 -1.35 0.75 -1.35", "H 0.93 -0.60 1.30", "H 3.17 -0.19 1.10", "H -1.42 2.33 -0.38", "H 3.97 2.31 -0.37", "H 5.28 -0.02 -0.37", "H -2.76 -0.01 -0.38", "H 1.29 2.33 -0.41", "Ru -0.07 -1.49 -1.38", "H 4.07 -2.40 -0.41", "Ru 2.65 -1.52 -1.37", "H 1.20 -2.40 -0.43", "Ru 5.32 1.55 -3.51", "Ru -0.07 1.56 -3.51", "Ru 2.64 1.56 -3.53", "Ru 3.97 -0.78 -3.51", "Ru 1.29 -0.78 -3.53", "Ru -1.42 -0.78 -3.53", "Ru 2.64 3.10 -1.41", "Ru 5.33 -1.55 -1.42", "Ru 6.68 0.78 -1.41", "Ru 5.33 3.12 -1.41", "Ru -2.77 1.56 -3.51", "Ru -0.07 3.15 -1.41", "Ru -2.80 -1.57 -1.41", "H -1.42 -2.32 -0.40", "Ru -2.77 3.12 -1.42"]}, "run_times": ["the ground state of a slab in VASP, in PBEsol and then RPBE and then r²SCAN (83 atoms): 1,211 s on 16 vCPUs (AMD EPYC).", "a core hole of a slab in VASP, in PBEsol and then RPBE and then r²SCAN, 6 runs (83 atoms): 1,093 to 2,035 s each on 16 vCPUs (AMD EPYC, Intel Xeon)."]}